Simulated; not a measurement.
{"formula": "Ba3SnGe2O8", "space_group": "P-3m1", "property": "Mössbauer parameters", "of": {"nucleus": "119Sn"}, "method": {"name": "r²SCAN", "program": "dft", "known_error": "In our tests its isomer shifts missed 27 measured ones by 0.12 mm/s on average, and its splittings were typically a quarter off, and too large for tin(II)."}, "notes": ["The parameters are for atoms at rest. Velocities are for the γ ray of 23.87 keV. The splitting has the sign of eQVzz, for the excited level's tabulated quadrupole moment Q of −132 mb (Stone, IAEA, INDC(NDS)-0833, 2021).", "The isomer shift is against CaSnO₃ or SnO₂, from the density at the nucleus by a straight line that is fitted to the measured shifts of 27 sites. How well it ranks similar crystals hasn't been tested.", "Spin–orbit coupling is left out, which can move the gradients at and beside Sn. In our tests it moved some heavy elements' by next to nothing, and Bi's in Bi₂Se₃ by over half.", "The remaining notes are on the crystal's structure and ground state.", "The gap in r²SCAN is typically 20 to 30% too narrow, by our tests.", "With spin–orbit coupling a gap in r²SCAN is usually too narrow, so it needn't be nearer the real one than the gap without."], "values": {"sites": {"Sn": {"isomer_shift_mm_per_s": 4.29, "quadrupole_splitting_mm_per_s": 0.07, "Vzz_1e21_V_per_m2": -0.81, "asymmetry": 0, "Vzz_axis": "along c"}}}, "structure": {"cell": {"a": 5.957, "c": 7.64}, "sites": [["Ba", "1a", 0, 0, 0], ["Ba", "2d", "1/3", "2/3", 0.3379], ["Sn", "1b", 0, 0, 0.5], ["Ge", "2d", "1/3", "2/3", 0.7967], ["O", "2d", "1/3", "2/3", 0.0225], ["O", "6i", 0.1753, 0.8247, 0.7051]], "relaxed_in": "r²SCAN", "starting_structure": "a calculated one from the Alexandria database"}, "ground_state": {"method": "r²SCAN", "program": "dft", "energy_above_hull_meV_per_atom": 122, "magnetic_order": "none"}, "notes_on_the_results": {"notes": ["By Löwdin's projections, Sn's valence shell holds 1.66 s and 1.22 p electrons, of which the p orbital along the axis of Vzz holds 0.40 electrons, and the two across it 0.41 each on average. These counts move charge from anions to cations, so they compare only between sites with like neighbours, and to about 0.03 electron. In our tests an imbalance of under 0.2 electron followed the gradient poorly. In a few test crystals an s electron was worth about +3.6 mm/s of shift, and a p electron −0.4."]}, "run_times": {"this_property": ["r²SCAN single point with electric field gradients (14 atoms, 240 k-points): 12 s on 4 vCPUs (AMD EPYC).", "r²SCAN single point (14 atoms, 240 k-points): 13 s on 4 vCPUs (AMD EPYC).", "Together these used 1.7 vCPU-minutes."]}}